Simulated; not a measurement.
{"material": "amorphous SiO₂/largely crystalline HfO₂ with an oxide layer of 75% Tb and 25% P", "family": "dipole layers between amorphous silica and largely crystalline hafnia", "design": {"dopant": "Tb", "codopant": "P", "share": 25}, "added_cations_1e14_per_cm2": {"P": 1.81, "Tb": 5.44}, "method": "Learned potentials made this structure. NEP89 quenched the two films, and PET-MAD relaxed them, and then, with every mass set to 25 u, melted the middle of the stack at 5000 K, held it at 3200 K for 4.5 ps, cooled it to 1400 K in 9 ps and then to 100 K, and relaxed it. r²SCAN in our DFT code at 500 eV (PAW, Γ point, dipole correction) then relaxed it for up to 12 steps, towards 0.12 eV/Å. Atoms tagged 0 stayed where the potentials put them, and those tagged 2 moved as one body. The undoped stacks' and crystalline oxides' values were calculated beforehand in our DFT code, with the same PAW files. A threshold shift is the vacuum step of a blank, which is the same stack with a layer of HfO₂, less this stack's. The learned potential is poor for open 4f shells, so it melted Y in place of Tb, and only the DFT relaxation tells the two apart. There Tb is trivalent, with its 4f electrons held in the core, so their levels are left out of the gap. In trials with P alone, no chain of bonds joined the silica to the hafnia in 3 of 16 cells. The shift of such a cell is that of two separate faces with the oxide between them, and not of a bonded gate stack.", "check_against_measurements": "This method missed its check: for six elements, differences between mean shifts were 0.32 V off, where 0.25 was allowed and predicting no change gives 0.44. That supports a large change's direction, and not its size. The other quantities are unchecked. No measured shift was compared for P. No measured shift was compared for Tb.", "limits": "There is no silicon channel, gate metal or fixed charge, and the layer was put at the interface by hand. The potentials have no explicit long-range electrostatics. PET-MAD's energies favour large dipoles more than r²SCAN's do, so it probably exaggerates differences between layers. The slab's free faces can set its gap. The melt's height is fixed by an assumed volume for each oxide, which the added thickness mostly repeats.", "note": "This is one small glass. Its step scatters from glass to glass by 0.6 to 1.2 V, depending on the layer, so only the mean of many is a prediction. A state's shares are as our DFT code divides it among the atoms, and another division would give other shares.", "caution": "Some of these results are doubtful; see the notes after them.", "zero_of_the_shifts": "The blank only adds HfO₂ to HfO₂, which should shift nothing, yet its vacuum step lies 0.26 ± 0.05 V from that of the stack with no layer, for an unknown cause. So the zero of these shifts is unsure by about that much, and those from the blank were mostly more negative than the measured ones.", "threshold_shift_of_all_cells_V": {"mean": -0.314, "standard_error": 0.079, "cells": 126, "mean_from_the_stack_with_no_layer": -0.048}, "r2SCAN": {"vacuum_step_hafnia_less_silica_eV": -0.937, "slab_gap_eV": 4.366, "highest_filled_state_shares": {"Si": 0.0, "O": 0.94, "Hf": 0.05, "Tb": 0.01, "P": 0.0}, "lowest_empty_state_shares": {"Si": 0.0, "O": 0.4, "Hf": 0.6, "Tb": 0.0, "P": 0.0}, "threshold_shift_V": -0.842, "largest_force_left_eV_per_angstrom": 0.312, "dopants": {"P": {"effective_coordination_number": 3.95, "oxygen_bond_angstrom": 1.546, "share_of_its_oxygens_on_Si": 0.12, "share_of_its_oxygens_on_Hf": 0.62}, "Tb": {"effective_coordination_number": 5.42, "oxygen_bond_angstrom": 2.296, "share_of_its_oxygens_on_Si": 0.38, "share_of_its_oxygens_on_Hf": 0.5}}, "Si_O_Si_bridges": 45, "oxygens_on_one_Si": 6, "O_O_bonds": 0}, "structure_from_the_learned_potentials": {"cell_angstrom": [10.5, 10.5, 29.0], "elements": "Si O O Si O O O O O O O O O O Si O O O O Si O Si O Si O O O Si O O Si O Si Si O O O O O Si O O Si Si Si Si Si O O O O O O Si Si O O O Si Si Si Si O O O O O O Si Si O O O O O Hf O O Hf Hf O O O Hf Hf O Hf O Hf O O Hf O O O O O O O O O O Hf Hf O Hf O Hf Hf Hf O O Hf O O O O O O O O Hf O O O O O O Hf O O Hf O Hf Hf O Hf O Hf Hf Hf O O O Tb P O O Tb O O O Tb O O Tb O O O P O O Tb Tb O O", "tags": "0110000011001011011111110101001001100110111010111110011011000011000001101222211212122212221112222212212111211111211122111211212112221111222121221111111111111111111111", "positions_angstrom": [[5.218, 5.362, 7.804], [0.963, 6.307, 11.654], [7.929, 3.841, 9.059], [4.324, 3.213, 5.915], [1.137, 1.319, 5.73], [6.629, 0.207, 5.933], [0.399, 10.289, 7.885], [4.559, 6.758, 7.244], [2.014, 2.498, 10.297], [2.746, 0.417, 12.372], [2.836, 3.386, 5.273], [2.194, 7.564, 6.46], [0.9, 7.896, 9.554], [7.838, 1.337, 8.05], [1.464, 3.495, 9.101], [9.671, 5.863, 9.83], [4.456, 1.588, 6.043], [9.264, 9.378, 9.799], [5.819, 6.711, 11.621], [9.438, 1.63, 11.918], [5.141, 5.447, 9.424], [4.566, 9.673, 9.166], [4.045, 0.126, 10.322], [6.094, 2.714, 12.006], [0.028, 6.51, 5.312], [8.632, 0.236, 12.188], [10.154, 7.907, 7.466], [0.726, 6.341, 10.051], [5.563, 3.87, 5.038], [4.366, 4.037, 7.337], [1.985, 1.907, 11.865], [4.326, 9.26, 6.092], [7.028, 4.199, 5.74], [9.316, 4.64, 8.828], [10.19, 8.702, 12.232], [3.38, 8.829, 8.456], [7.637, 2.713, 5.949], [5.645, 8.655, 9.827], [6.544, 3.15, 13.496], [1.472, 2.885, 6.009], [3.45, 5.919, 11.64], [7.577, 8.508, 11.635], [6.036, 8.283, 11.356], [0.607, 7.782, 6.142], [2.247, 6.445, 12.593], [0.201, 0.11, 6.263], [8.962, 9.311, 11.437], [5.097, 1.463, 12.345], [0.523, 1.213, 12.137], [5.154, 4.044, 11.653], [5.054, 9.245, 12.346], [1.792, 2.91, 7.601], [9.182, 0.542, 5.952], [4.895, 5.518, 11.027], [7.916, 2.242, 9.444], [9.522, 5.233, 7.362], [6.729, 2.214, 10.585], [10.368, 3.454, 9.051], [10.381, 8.952, 8.698], [7.81, 1.194, 6.448], [5.103, 0.162, 6.485], [3.623, 8.076, 7.031], [1.708, 5.142, 9.371], [9.187, 1.79, 10.32], [5.194, 0.178, 8.092], [0.514, 9.245, 5.428], [6.644, 5.122, 7.035], [0.252, 3.848, 5.536], [9.777, 5.136, 5.774], [4.289, 0.158, 11.906], [2.566, 3.016, 12.81], [8.309, 4.967, 5.053], [1.866, 4.256, 18.378], [5.405, 8.439, 22.137], [5.406, 5.72, 21.952], [1.909, 6.975, 23.534], [1.908, 5.721, 21.952], [10.342, 8.713, 15.576], [9.256, 6.225, 19.757], [5.403, 1.719, 23.526], [7.318, 9.771, 20.258], [3.654, 0.426, 23.89], [3.672, 9.72, 20.21], [7.154, 9.557, 22.423], [0.156, 4.312, 22.44], [1.903, 3.194, 22.144], [3.774, 8.688, 18.206], [7.152, 2.867, 23.96], [8.902, 1.72, 23.528], [8.905, 3.198, 22.147], [3.44, 1.772, 19.866], [3.647, 3.186, 18.459], [8.894, 2.687, 18.948], [7.154, 8.121, 23.956], [1.899, 0.471, 21.939], [8.909, 5.726, 21.958], [8.902, 0.472, 21.939], [1.907, 8.442, 22.136], [3.587, 6.994, 19.412], [0.153, 2.866, 23.962], [5.404, 0.469, 21.938], [0.528, 5.383, 15.966], [3.655, 4.309, 22.433], [1.856, 0.343, 19.797], [0.112, 4.582, 20.295], [5.363, 5.897, 19.851], [3.657, 8.123, 23.955], [1.896, 5.689, 19.881], [6.984, 3.282, 18.637], [10.452, 3.468, 17.953], [6.958, 7.058, 19.405], [3.702, 4.488, 20.297], [5.406, 6.973, 23.535], [2.895, 1.61, 17.192], [0.534, 7.067, 19.907], [5.381, 2.084, 18.288], [7.152, 0.425, 23.895], [3.658, 5.678, 23.907], [9.248, 7.763, 18.326], [8.399, 5.698, 15.273], [0.587, 1.554, 18.767], [3.656, 9.558, 22.419], [7.017, 4.582, 20.239], [5.516, 9.721, 18.378], [7.156, 5.678, 23.913], [7.02, 1.754, 20.118], [8.906, 8.444, 22.145], [0.063, 10.068, 20.37], [8.872, 0.798, 19.846], [5.406, 3.194, 22.141], [0.163, 5.679, 23.916], [1.902, 1.719, 23.527], [9.307, 5.229, 18.013], [5.35, 0.659, 19.811], [7.434, 8.755, 18.326], [5.033, 5.829, 14.661], [0.157, 9.56, 22.421], [0.15, 0.425, 23.896], [8.908, 6.976, 23.541], [9.428, 7.035, 16.381], [7.155, 4.312, 22.438], [8.676, 10.407, 18.04], [3.653, 2.867, 23.956], [0.16, 8.122, 23.954], [8.501, 3.537, 14.875], [1.984, 5.515, 15.517], [4.034, 1.62, 14.982], [7.513, 7.813, 16.507], [0.976, 9.484, 13.65], [4.854, 7.498, 17.001], [2.082, 5.443, 13.904], [10.018, 2.461, 16.316], [6.361, 5.808, 16.351], [2.462, 6.905, 15.924], [5.234, 4.697, 18.223], [4.213, 7.799, 14.95], [1.918, 9.617, 18.168], [2.895, 4.345, 15.901], [1.742, 0.46, 15.295], [3.161, 0.799, 15.898], [3.784, 9.88, 16.159], [2.515, 7.909, 13.257], [0.171, 0.13, 16.959], [4.16, 3.674, 14.083], [7.162, 3.682, 16.666], [9.13, 2.807, 12.91]]}, "structure_after_r2SCAN": {"cell_angstrom": [10.5, 10.5, 29.0], "elements": "Si O O Si O O O O O O O O O O Si O O O O Si O Si O Si O O O Si O O Si O Si Si O O O O O Si O O Si Si Si Si Si O O O O O O Si Si O O O Si Si Si Si O O O O O O Si Si O O O O O Hf O O Hf Hf O O O Hf Hf O Hf O Hf O O Hf O O O O O O O O O O Hf Hf O Hf O Hf Hf Hf O O Hf O O O O O O O O Hf O O O O O O Hf O O Hf O Hf Hf O Hf O Hf Hf Hf O O O Tb P O O Tb O O O Tb O O Tb O O O P O O Tb Tb O O", "tags": "0110000011001011011111110101001001100110111010111110011011000011000001101222211212122212221112222212212111211111211122111211212112221111222121221111111111111111111111", "positions_angstrom": [[5.218, 5.362, 7.804], [1.017, 6.319, 11.593], [7.969, 3.865, 9.066], [4.324, 3.213, 5.915], [1.137, 1.319, 5.73], [6.629, 0.207, 5.933], [0.399, 10.289, 7.885], [4.559, 6.758, 7.244], [2.114, 2.556, 10.233], [2.794, 0.504, 12.312], [2.836, 3.386, 5.273], [2.194, 7.564, 6.46], [0.941, 7.945, 9.529], [7.838, 1.337, 8.05], [1.507, 3.551, 9.08], [9.691, 5.929, 9.804], [4.456, 1.588, 6.043], [9.203, 9.335, 9.73], [5.847, 6.679, 11.593], [9.479, 1.598, 11.764], [5.189, 5.474, 9.399], [4.58, 9.651, 9.142], [4.032, 0.087, 10.289], [6.058, 2.707, 11.873], [0.028, 6.51, 5.312], [8.722, 0.198, 12.124], [10.154, 7.907, 7.466], [0.754, 6.384, 10.005], [5.563, 3.87, 5.038], [4.366, 4.037, 7.337], [2.016, 1.987, 11.799], [4.326, 9.26, 6.092], [7.028, 4.199, 5.74], [9.347, 4.672, 8.843], [10.208, 8.587, 12.069], [3.38, 8.829, 8.456], [7.637, 2.713, 5.949], [5.664, 8.632, 9.792], [6.492, 3.221, 13.319], [1.472, 2.885, 6.009], [3.469, 5.915, 11.576], [7.573, 8.501, 11.63], [6.051, 8.249, 11.314], [0.607, 7.782, 6.142], [2.298, 6.513, 12.513], [0.201, 0.11, 6.263], [8.97, 9.263, 11.371], [5.194, 1.389, 12.259], [0.571, 1.22, 11.966], [5.072, 3.991, 11.502], [5.067, 9.221, 12.309], [1.792, 2.91, 7.601], [9.182, 0.542, 5.952], [4.903, 5.506, 10.983], [7.934, 2.256, 9.394], [9.522, 5.233, 7.362], [6.729, 2.203, 10.486], [10.411, 3.51, 9.121], [10.381, 8.952, 8.698], [7.81, 1.194, 6.448], [5.103, 0.162, 6.485], [3.623, 8.076, 7.031], [1.738, 5.209, 9.289], [9.213, 1.69, 10.174], [5.194, 0.178, 8.092], [0.514, 9.245, 5.428], [6.644, 5.122, 7.035], [0.252, 3.848, 5.536], [9.777, 5.136, 5.774], [4.309, 0.15, 11.855], [2.492, 3.14, 12.746], [8.309, 4.967, 5.053], [1.384, 4.24, 17.964], [4.924, 8.338, 21.612], [4.925, 5.619, 21.428], [1.427, 6.873, 23.01], [1.426, 5.62, 21.428], [10.18, 8.956, 15.063], [8.643, 6.12, 19.236], [4.922, 1.618, 23.001], [6.884, 9.567, 19.692], [3.172, 0.325, 23.366], [3.201, 9.638, 19.684], [6.673, 9.456, 21.898], [-0.326, 4.211, 21.915], [1.421, 3.093, 21.619], [3.329, 8.655, 17.702], [6.671, 2.765, 23.435], [8.421, 1.618, 23.004], [8.424, 3.096, 21.623], [2.961, 1.767, 19.381], [3.234, 3.279, 17.975], [8.443, 2.387, 18.511], [6.673, 8.02, 23.432], [1.417, 0.37, 21.414], [8.428, 5.624, 21.434], [8.421, 0.371, 21.415], [1.426, 8.34, 21.611], [3.118, 6.944, 18.851], [-0.328, 2.765, 23.437], [4.922, 0.367, 21.414], [0.535, 5.968, 15.856], [3.174, 4.208, 21.908], [1.414, 0.276, 19.3], [-0.369, 4.473, 19.784], [4.915, 5.879, 19.348], [3.175, 8.022, 23.43], [1.392, 5.711, 19.381], [6.639, 3.21, 18.178], [10.007, 3.39, 17.778], [6.587, 6.959, 18.867], [3.259, 4.478, 19.771], [4.925, 6.872, 23.01], [2.538, 1.636, 16.801], [-0.058, 6.978, 19.364], [4.932, 2.17, 17.838], [6.671, 0.323, 23.371], [3.177, 5.576, 23.383], [8.701, 7.56, 17.656], [8.325, 5.745, 14.92], [0.267, 1.55, 18.31], [3.175, 9.456, 21.894], [6.565, 4.516, 19.775], [5.007, 9.858, 17.877], [6.675, 5.577, 23.388], [6.529, 1.63, 19.633], [8.425, 8.343, 21.62], [-0.393, 9.964, 19.828], [8.321, 0.512, 19.324], [4.924, 3.092, 21.616], [-0.318, 5.577, 23.391], [1.421, 1.618, 23.002], [8.511, 4.862, 17.707], [4.784, 0.726, 19.318], [6.805, 8.693, 17.658], [4.985, 5.904, 14.444], [-0.324, 9.458, 21.896], [-0.331, 0.323, 23.371], [8.427, 6.875, 23.016], [9.162, 7.352, 15.739], [6.674, 4.21, 21.913], [8.234, 10.261, 17.433], [3.172, 2.766, 23.432], [-0.321, 8.021, 23.43], [8.344, 3.587, 14.585], [2.001, 5.855, 15.464], [3.9, 1.729, 14.747], [7.191, 8.056, 15.656], [1.075, 9.544, 13.364], [4.987, 7.656, 16.818], [2.097, 5.629, 13.877], [9.736, 2.516, 15.989], [6.349, 5.794, 16.128], [2.676, 7.2, 15.802], [4.904, 4.722, 17.745], [4.52, 7.992, 14.639], [1.521, 9.625, 17.615], [2.808, 4.616, 15.895], [1.496, 0.708, 14.83], [2.894, 0.897, 15.504], [3.446, 9.928, 15.641], [2.662, 7.99, 13.059], [-0.21, 0.331, 16.437], [4.14, 3.804, 14.011], [6.724, 3.586, 16.142], [9.089, 2.806, 12.665]]}, "notes_on_the_results": {"known_limit": "Where our DFT code holds a lanthanide's 4f shell in the core, it uses pslibrary's PAW files with an added f projector. That projector was set by agreement with VASP, so a repeat in VASP isn't wholly independent. "}, "run_times": ["melt and quench of 2 cells with the learned potential PET-MAD, 64 runs (166 atoms): 2,420 to 5,360 s each on 4 vCPUs (AMD EPYC, Intel Xeon).", "r²SCAN relaxation in our DFT code, 128 runs (166 atoms): 146 to 1,028 s each on 16 vCPUs (AMD EPYC, Intel Xeon).", "HSE06 single point in our DFT code, 4 runs (166 atoms): 544 to 955 s each on 16 vCPUs (AMD EPYC, Intel Xeon)."]}